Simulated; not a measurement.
{"material": "amorphous Sn₄₀Zn₃₉In₂₁ oxide", "family": "amorphous oxide semiconductors", "design": {"base": "Zn", "second": "Sn", "second_percent": 40, "third": "In", "third_percent": 21, "fourth": null, "fourth_percent": 0}, "nominal_atomic_percent": {"In": 8.38, "O": 60.08, "Sn": 15.97, "Zn": 15.57}, "method": "One cell of this glass, which learned potentials quenched from the melt and DFT then relaxed. One cell's values scatter about the glass's. Springs kept the hot anions from pairing. So fast a quench leaves more disorder than a real glass has, and the composition may really crystallise or unmix. VASP then calculated the cells in r²SCAN+rVV10 at one k-point, without spin. A cell counts as relaxed if no force is over 0.15 eV/Å. A learned potential proposes how the ions follow a strain or a field, and directions in which it slides are pinned. That can leave one cell's modulus a fifth too high. The moduli are Voigt's averages, an upper bound. Neighbours are counted within 1.32 times the cation's usual distance to its three nearest anions, and their means are over the cations. The mean bond length averages each kind of bond's median. The formation energy is from the elements' crystals and molecules, whose runs had their own cutoff and k-meshes, with no correction. The electrons' responses are plain r²SCAN's. The spectrum is of independent electrons on a finer mesh, with the empty bands raised by HSE06's shift. Tauc's line is fitted where α is 30,000 to 200,000 per cm, and no gap is given where it ends well below the cells' lowest transitions. The index is at 633 nm, from ε∞ in a finite field, with that spectrum's dispersion.", "check_against_measurements": {"summary": "Against measurements on dense films and bulk glasses of oxides and oxynitrides, this method's mean error, and its root-mean-square error in a change, were: density 1% low and 5% (45 cases); Young's modulus 18% low and 21% (29 cases); index 1% high and 3% (34 cases); dielectric constant κ 3% low and 37% (76 cases); Tauc gap 13% low and 23% (31 cases, and 1 with no value). Over amorphous materials of all sorts, they were 1% high and 2% for 50 bond lengths, and 1% high and 13% for 53 coordination numbers. No formation energy or thermal conductivity was compared.", "properties": {"density": {"bar": "met", "least_change_taken_as_resolved": "12%"}, "Young's modulus": {"bar": "missed, with an error in a change of 21% (23% among films), against a bar of 11% and 64% for predicting no change", "least_change_taken_as_resolved": "26%"}, "refractive index": {"bar": "missed, with an error in a change of 4.1% among films, against a bar of 3.5% and 19% for predicting no change", "least_change_taken_as_resolved": "7%"}, "dielectric constant κ": {"bar": "missed, with an error in a change of 37% (45% among films), against a bar of 15% and 90% for predicting no change", "least_change_taken_as_resolved": "57%"}, "mean bond length": {"bar": "missed, with an error in a change of 2.7% among films, against a bar of 2% and 22% for predicting no change", "least_change_taken_as_resolved": "4%"}, "mean coordination number": {"bar": "missed, with an error in a change of 13% (15% among films), against a bar of 10% and 69% for predicting no change", "least_change_taken_as_resolved": "17%"}}}, "atoms_in_the_cell": {"In": 8, "O": 60, "Sn": 16, "Zn": 16}, "density_g_per_cm3": 6.543, "youngs_modulus_gpa": 125.307, "mean_coordination": 5.4, "mean_bond_length_angstrom": 2.085, "formation_energy_ev_per_atom": -1.728, "bulk_modulus_gpa": 124.444, "shear_modulus_gpa": 47.031, "failures": [], "structure_from_the_learned_potential": {"cubic_cell_side_angstrom": 10.711, "positions_angstrom": {"In": [[1.235, 2.799, 2.672], [7.962, 6.846, 9.821], [5.481, 9.07, 10.672], [7.305, 5.442, 2.453], [1.598, 3.062, 8.015], [1.978, 7.438, 5.11], [3.455, 5.438, 2.737], [5.86, 3.357, 4.701]], "O": [[2.936, 3.983, 6.619], [7.245, 10.049, 4.13], [4.652, 9.061, 8.641], [7.344, 9.204, 9.834], [1.683, 1.023, 4.057], [9.309, 7.734, 0.428], [3.389, 0.357, 6.556], [0.449, 4.362, 1.321], [1.582, 10.14, 1.431], [8.747, 8.016, 5.381], [0.538, 1.417, 7.536], [6.652, 6.083, 0.562], [9.079, 6.551, 2.871], [5.404, 5.639, 6.331], [4.164, 6.064, 8.791], [0.257, 4.118, 6.506], [4.893, 0.162, 0.891], [3.261, 8.057, 6.599], [7.619, 2.075, 4.35], [10.474, 1.438, 1.942], [9.892, 0.321, 4.718], [5.736, 1.275, 9.131], [2.894, 3.579, 3.604], [2.7, 2.241, 1.057], [8.515, 2.264, 6.798], [7.587, 4.704, 4.676], [6.687, 7.05, 3.83], [7.571, 0.949, 1.648], [5.546, 2.825, 6.637], [2.701, 0.352, 9.435], [10.29, 10.296, 10.149], [5.399, 4.467, 2.997], [1.418, 8.874, 3.735], [5.989, 8.207, 5.997], [1.348, 7.365, 1.157], [8.357, 3.676, 1.498], [6.528, 0.07, 6.724], [3.603, 7.296, 3.575], [8.983, 10.165, 7.311], [5.364, 2.872, 0.637], [8.737, 5.415, 6.817], [5.006, 1.553, 3.679], [7.02, 7.274, 7.99], [1.309, 5.033, 9.013], [0.611, 2.558, 10.005], [4.261, 9.751, 3.377], [0.45, 6.889, 6.396], [10.107, 3.237, 3.934], [6.202, 4.233, 8.918], [3.437, 3.15, 9.123], [9.243, 5.105, 9.493], [9.912, 7.593, 8.573], [9.504, 9.507, 2.361], [8.575, 2.18, 9.693], [6.805, 9.016, 1.806], [1.457, 5.791, 3.837], [3.475, 5.193, 0.678], [3.963, 7.988, 0.75], [1.898, 8.26, 9.233], [1.08, 9.584, 6.606]], "Sn": [[7.274, 6.536, 5.863], [0.282, 8.394, 10.386], [10.095, 8.573, 6.795], [10.5, 5.679, 7.914], [2.778, 8.673, 2.173], [4.094, 1.582, 10.295], [9.749, 3.609, 10.674], [2.732, 9.643, 7.91], [9.156, 3.778, 5.63], [4.939, 7.38, 7.5], [8.783, 2.161, 2.756], [8.197, 8.346, 3.319], [5.987, 0.018, 2.644], [4.581, 4.299, 7.732], [8.09, 0.496, 5.652], [0.359, 10.464, 3.075]], "Zn": [[9.764, 0.881, 8.635], [5.145, 8.236, 4.32], [2.956, 6.78, 10.2], [0.829, 0.72, 5.848], [0.148, 6.171, 2.279], [1.17, 0.758, 10.695], [7.083, 9.422, 7.936], [3.529, 0.475, 4.602], [6.936, 1.881, 0.016], [4.289, 2.739, 2.272], [7.193, 2.767, 8.187], [5.018, 1.027, 7.294], [1.796, 4.425, 5.182], [8.543, 9.721, 0.599], [5.378, 4.762, 10.654], [2.068, 4.02, 10.693]]}}, "structure_relaxed_by_dft": {"cubic_cell_side_angstrom": 10.698, "positions_angstrom": {"In": [[1.227, 2.806, 2.682], [7.961, 6.842, 9.801], [5.479, 9.012, 10.667], [7.289, 5.437, 2.454], [1.609, 3.059, 8.011], [1.973, 7.431, 5.102], [3.449, 5.431, 2.726], [5.848, 3.357, 4.696]], "O": [[2.941, 3.986, 6.614], [7.237, 10.031, 4.123], [4.648, 9.058, 8.63], [7.336, 9.182, 9.826], [1.683, 1.03, 4.037], [9.302, 7.711, 0.443], [3.368, 0.354, 6.533], [0.44, 4.349, 1.328], [1.565, 10.106, 1.409], [8.74, 8.008, 5.37], [0.551, 1.416, 7.523], [6.65, 6.085, 0.56], [9.069, 6.529, 2.881], [5.399, 5.629, 6.316], [4.166, 6.06, 8.781], [0.265, 4.111, 6.523], [4.897, 0.142, 0.871], [3.235, 8.027, 6.616], [7.593, 2.061, 4.336], [10.462, 1.436, 1.929], [9.883, 0.317, 4.71], [5.745, 1.279, 9.106], [2.902, 3.571, 3.6], [2.682, 2.21, 1.054], [8.504, 2.26, 6.784], [7.584, 4.69, 4.68], [6.677, 7.039, 3.828], [7.569, 0.936, 1.648], [5.544, 2.824, 6.634], [2.692, 0.368, 9.406], [10.264, 10.298, 10.138], [5.393, 4.468, 2.989], [1.412, 8.863, 3.727], [5.97, 8.201, 5.982], [1.355, 7.34, 1.152], [8.338, 3.668, 1.505], [6.508, 0.076, 6.706], [3.589, 7.282, 3.573], [8.964, 10.164, 7.303], [5.359, 2.858, 0.636], [8.733, 5.419, 6.82], [5.006, 1.549, 3.672], [7.01, 7.267, 7.975], [1.349, 5.076, 9.009], [0.612, 2.576, 9.976], [4.244, 9.74, 3.354], [0.447, 6.882, 6.385], [10.095, 3.233, 3.94], [6.215, 4.238, 8.91], [3.448, 3.145, 9.113], [9.257, 5.106, 9.486], [9.901, 7.599, 8.567], [9.495, 9.494, 2.359], [8.569, 2.177, 9.683], [6.79, 8.989, 1.808], [1.447, 5.776, 3.831], [3.47, 5.167, 0.675], [3.952, 7.941, 0.744], [1.883, 8.27, 9.23], [1.073, 9.575, 6.6]], "Sn": [[7.266, 6.532, 5.86], [0.277, 8.405, 10.398], [10.074, 8.57, 6.789], [10.508, 5.691, 7.913], [2.776, 8.654, 2.16], [4.098, 1.57, 10.278], [9.726, 3.601, 10.664], [2.72, 9.63, 7.901], [9.155, 3.783, 5.642], [4.933, 7.378, 7.489], [8.773, 2.153, 2.758], [8.189, 8.33, 3.311], [5.978, 0.014, 2.637], [4.588, 4.3, 7.731], [8.078, 0.492, 5.639], [0.361, 10.45, 3.068]], "Zn": [[9.751, 0.885, 8.615], [5.133, 8.227, 4.303], [2.905, 6.738, 10.169], [0.846, 0.732, 5.832], [0.142, 6.159, 2.264], [1.168, 0.78, 10.688], [7.06, 9.44, 7.944], [3.529, 0.486, 4.581], [6.934, 1.872, 0.02], [4.28, 2.732, 2.264], [7.176, 2.748, 8.176], [4.993, 1.028, 7.277], [1.802, 4.424, 5.178], [8.521, 9.735, 0.6], [5.368, 4.761, 10.641], [2.059, 4.0, 10.686]]}}, "run_times": ["melt and quench on the learned potential PET-MAD-S 1.6 (with VASP's single points, to correct its pressure), 6 runs (98 to 100 atoms): 2,334 to 4,486 s each on 16 vCPUs (AMD EPYC, Intel Xeon).", "r²SCAN+rVV10 relaxation in VASP, 6 runs (98 to 100 atoms): 748 to 2,604 s each on 16 vCPUs (AMD EPYC, Intel Xeon).", "r²SCAN response to a field in VASP, 4 runs (98 to 100 atoms): 2,269 to 3,760 s each on 16 vCPUs (AMD EPYC).", "r²SCAN+rVV10 force constants in VASP, 4 runs (98 to 100 atoms): 1,402 to 3,085 s each on 16 vCPUs (AMD EPYC).", "r²SCAN+rVV10 elastic constants in VASP, 6 runs (98 to 100 atoms): 2,320 to 3,619 s each on 16 vCPUs (AMD EPYC, Intel Xeon).", "HSE06 levels in VASP, 4 runs (98 to 100 atoms): 231 to 349 s each on 16 vCPUs (AMD EPYC, Intel Xeon).", "r²SCAN optical spectrum in VASP, 4 runs (98 to 100 atoms): 1,634 to 2,573 s each on 16 vCPUs (AMD EPYC, Intel Xeon)."]}